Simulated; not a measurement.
{"formula": "C7H5NO5Sr", "space_group": "P-1", "property": "relaxed structure and formation energy", "method": {"name": "r²SCAN+rVV10", "program": "dft", "known_error": "On molecular and organic crystals with hydrogen in our tests, none with a Hubbard U, it put 14 formation energies 0.1 eV per atom below their measured enthalpies, and made volumes 5% too small, on average. Its competing phases and elements may have used one too. Put on one zero, their energies agreed within 0.13 meV per atom in nine of ten, but about one magnetic run in fifty ended in another state."}, "notes": ["The hull is built from a list of measured and predicted phases of these elements, in the same method. Most of those were relaxed by a learned potential and then loosely by DFT, which in a few left the potential's cell as it was.", "The formation energy leaves out zero-point energy, which matters with so much hydrogen.", "An organic compound can lie far above the hull and still keep, since its bonds change only over high barriers.", "The groups are judged by their atoms' distances, and leave out bonds to metals.", "A label such as C1 counts that element's sites, in the structure's order.", "The formation energy is relative to fcc Sr (ferromagnetic in r²SCAN+rVV10, unlike the real metal; the moments lower that metal by about 8 meV per Sr atom), graphite, O₂ molecules, N₂ molecules and H₂ molecules.", "Our list of phases has no other structure of this formula, so none was compared.", "The gap in r²SCAN+rVV10 is typically 20 to 30% too narrow, by our tests."], "structure": {"cell": {"a": 6.377, "b": 6.771, "c": 9.953, "alpha": 94.79, "beta": 92.14, "gamma": 118.1}, "sites": [["Sr", "2i", 0.1872, 0.3731, 0.1173], ["C", "2i", 0.0859, 0.8248, 0.1953], ["C", "2i", 0.1693, 0.8041, 0.3348], ["C", "2i", 0.1934, 0.9584, 0.4428], ["C", "2i", 0.2449, 0.925, 0.5726], ["C", "2i", 0.2754, 0.6069, 0.474], ["C", "2i", 0.2863, 0.7446, 0.5895], ["C", "2i", 0.35, 0.7045, 0.7279], ["O", "2i", 0.0493, 0.9884, 0.181], ["O", "2i", 0.0533, 0.6724, 0.1026], ["O", "2i", 0.298, 0.7976, 0.8282], ["O", "2i", 0.4577, 0.2565, 0.9651], ["O", "2i", 0.4516, 0.586, 0.735], ["N", "2i", 0.213, 0.6311, 0.3497], ["H", "2i", 0.1687, 0.1004, 0.4225], ["H", "2i", 0.2548, 0.0372, 0.6598], ["H", "2i", 0.3155, 0.4697, 0.4838], ["H", "2i", 0.377, 0.1166, 0.9048], ["H", "2i", 0.4472, 0.7714, 0.9645]], "relaxed_in": "r²SCAN+rVV10", "before_relaxation": {"source": "a measured one from the Crystallography Open Database", "space_group": "P-1", "cell": {"a": 6.441, "b": 6.821, "c": 10.012, "alpha": 94.14, "beta": 93.01, "gamma": 117.31}, "sites": [["Sr", "2i", 0.1853, 0.3738, 0.1191], ["C", "2i", 0.0872, 0.8261, 0.1921], ["C", "2i", 0.169, 0.8037, 0.3319], ["C", "2i", 0.1906, 0.9537, 0.4389], ["C", "2i", 0.2436, 0.9201, 0.568], ["C", "2i", 0.2747, 0.6067, 0.472], ["C", "2i", 0.2857, 0.742, 0.5866], ["C", "2i", 0.3521, 0.7026, 0.7247], ["O", "2i", 0.0488, 0.9868, 0.1772], ["O", "2i", 0.0582, 0.6782, 0.1006], ["O", "2i", 0.2932, 0.7876, 0.8228], ["O", "2i", 0.4567, 0.2629, 0.965], ["O", "2i", 0.4607, 0.5922, 0.7325], ["N", "2i", 0.213, 0.6312, 0.3474], ["H", "2i", 0.1696, 0.0767, 0.424], ["H", "2i", 0.2508, 0.0157, 0.6413], ["H", "2i", 0.3127, 0.4925, 0.4832], ["H", "2i", 0.3815, 0.1595, 0.9014], ["H", "2i", 0.4567, 0.7426, 0.9699]]}}, "values": {"formation_energy_eV_per_atom": -0.883, "energy_above_hull_meV_per_atom": 161, "cohesive_energy_eV_per_atom": 5.44, "band_gap_eV": 3.37, "gap_is_direct": false, "least_direct_gap_eV": 3.43, "density_g_per_cm3": 2.39, "volume_Å3_per_atom": 9.9, "magnetic_order": "none", "covalent_groups_of_non_metals_per_formula_unit": {"C7H3NO4": 1, "H2O": 1}, "dimensions_of_bonding": 3, "is_polar": false, "nearest_neighbours_Å": {"O–H": 0.97, "C–H": 1.08, "C–O": 1.25, "C–N": 1.33, "C–C": 1.38, "Sr–O": 2.47}, "neighbours": {"Sr": "7 O at 2.47 to 2.84 Å and 1 N at 2.73 Å [distorted SrO₇N triangular dodecahedron; 1 more O at 3.47 Å]", "C1 and C7": "2 O at 1.25 to 1.27 Å (125 to 126° apart) and 1 C at 1.50 to 1.51 Å", "C2": "1 N at 1.34 Å and 2 C at 1.39 and 1.51 Å", "C3 and C4": "1 H at 1.08 Å and 2 C at 1.38 to 1.39 Å (C–C–C 119 to 120°)", "C5": "1 H at 1.08 Å, 1 N at 1.33 Å and 1 C at 1.40 Å (N–C–C 124°)", "C6": "3 C (1 at 1.39, 1 at 1.40 and 1 at 1.50 Å)", "O1 and O5": "1 C at 1.25 Å and 1 Sr at 2.47 to 2.57 Å", "O2": "1 C at 1.26 Å and 2 Sr at 2.54 and 2.55 Å", "O3": "1 C at 1.27 Å and 1 Sr at 2.84 Å", "O4": "2 H at 0.97 and 1.00 Å (105° apart) and 2 Sr at 2.68 and 2.69 Å (Sr–O–Sr 110°)", "N": "2 C at 1.33 and 1.34 Å (118° apart) and 1 Sr at 2.73 Å", "H1, H2 and H3": "1 C at 1.08 Å", "H4": "1 O at 0.97 Å, facing 1 O at 2.04 Å (O–H···O 156°)", "H5": "1 O at 1.00 Å, facing 1 O at 1.70 Å (O–H···O 172°)"}, "lowest_mixture_of_other_formulas": [{"formula": "(NH4)2CO3·H2O", "space_group": "Pnma", "share_of_atoms": 0.447, "formation_energy_eV_per_atom": -0.855, "structure_is_from": "OQMD"}, {"formula": "C", "share_of_atoms": 0.289}, {"formula": "SrCO3", "space_group": "Pnma", "share_of_atoms": 0.263, "formation_energy_eV_per_atom": -2.512, "structure_is_from": "the Materials Project"}], "energy_above_that_mixture_meV_per_atom": 161}, "measured": ["Measured at an unlisted temperature: a = 6.441 Å, b = 6.821 Å, c = 10.012 Å, α = 94.14°, β = 93.01° and γ = 117.31° (Chen et al., CrystEngComm, 2014; COD 7213827). The relaxed volume is 3.0% smaller. In the measured cell, the relaxed fractional coordinates put every atom but H within 0.08 Å of its measured place, and every H within 0.29 Å. A measured place of H is often rough, above all where it was found with X-rays, which hardly see H and put it too near the atom that it is bonded to.", "Measured: volume 10.21 Å³/atom (293 K, diffraction)."], "notes_on_the_results": {"notes": ["DFT reaches this structure both by itself and after a learned potential has taken the relaxation's first steps. No distortion of lower symmetry was looked for, except any that an order of spins or orbitals brings, so the crystal may be unstable against one.", "Through its 7 O and 1 N, Sr shares edges with 2 Sr. That count leaves out C.", "No moments survive from a start with parallel spins.", "The band gap is indirect, from a point near k = (0.3, 0.16, 0.14) to the zone-boundary point k = (0, 0.5, −0.5). The least direct gap lies at a point near k = (0.21, 0.28, 0.25). Here k is in the reciprocal axes of the conventional cell."]}, "run_times": {"relaxation_and_ground_state": ["The learned potential PET-MAD, first guess at the structure, which DFT may not use (38 atoms): 22 s on 4 vCPUs (AMD EPYC).", "r²SCAN+rVV10 single point, 3 runs (38 atoms): from 10 s (24 k-points, spin-polarised) to 19 s (120 k-points) on 16 vCPUs (AMD EPYC), summing to 40 s.", "r²SCAN+rVV10 relaxation, 2 runs (38 atoms): 15 s (24 k-points, 8 steps) and 17 s (18 k-points, 11 steps) on 16 vCPUs (AMD EPYC).", "r²SCAN+rVV10 single point with band energies, 3 runs (38 atoms, 32 k-points): from 9 s (bands at 15 k-points) to 15 s (bands at 104 k-points) on 16 vCPUs (AMD EPYC), summing to 37 s.", "Together these used 31 vCPU-minutes."]}}